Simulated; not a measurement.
{"formula": "La0.5Gd1.5O3", "space_group": "Ia-3", "property": "random alloy", "of": {"alloy": "(La1-xGdx)2O3", "x": 0.75}, "method": {"name": "r²SCAN on a special quasirandom cell of 40 atoms, at 0 K and without the entropy of mixing; the gap is HSE06's without spin–orbit coupling, from that cell's highest filled level to its lowest empty one", "program": "The DFT code, and icet 4.0 for the arrangement"}, "notes": ["The gap is that of one small arrangement, whose outermost levels may lie on a few atoms, so it can differ in a larger cell.", "r²SCAN can choose the wrong magnetic order for an end member, or give one to a crystal that really has none.", "The cell holds only 4 La atoms, so it is a rough stand-in for a random alloy.", "The distances are means over each shared site's 6 nearest atoms.", "La is spread evenly over 2 kinds of site, though real atoms may prefer one."], "structure": {"cell": {"a": 10.943}, "sites": [[{"La": 0.25, "Gd": 0.75}, "8a", 0, 0, 0], [{"La": 0.25, "Gd": 0.75}, "24d", 0.2806, 0, 0.25], ["O", "48e", 0.1, 0.1404, 0.6291]], "relaxed_in": "r²SCAN", "starting_structure": "one between the relaxed La2O3 and Gd2O3, both begun in the structure of La2O3, which is a calculated one from the Materials Project"}, "values": {"band_gap_eV": 5.1, "mixing_energy_meV_per_atom": 9.7, "interaction_parameter_eV_per_shared_site": 0.129, "formation_energy_eV_per_atom": -3.702, "net_spin_moment_μB_per_atom": 0.0, "mean_sizes_of_spin_moments_in_atomic_spheres_μB": {"Gd": 6.85}, "density_g_per_cm3": 7.16, "volume_Å3_per_atom": 16.38, "volume_above_vegards_law_percent": -0.1, "mean_nearest_neighbour_distances_Å": {"La–O": 2.42, "Gd–O": 2.33}}, "ground_state": {"method": "r²SCAN", "program": "dft", "energy_above_hull_meV_per_atom": 10}, "notes_on_the_results": {"notes": ["The cell's spins were started in the ferrimagnetic order that was found for Gd2O3. No other start was tried, so a lower state may exist, and a real alloy's spins may be disordered. The mixing energy is taken from each end member's own lowest state, which for La2O3 has no moments.", "The structure is the supercell's average, in La2O3's symmetry, and the atoms lie up to 0.13 Å from its sites. A learned potential took the relaxation's first steps, and DFT finished it.", "The formation energy is relative to ferromagnetic hcp Gd, double hcp La and O₂ molecules.", "Another structure of this formula, one built by analogy in space group R-3, lies 60 meV per atom above the crystal."], "on_the_method": {"known_error": "In our tests on crystals other than halides to which it gave 4 to 6 eV, HSE06 missed 14 measured band gaps by 0.4 eV on average, nearly always too narrow, and 28 edges of absorption by as much, either way."}}, "run_times": {"this_property": ["The learned potential PET-MAD, first guess at the structure, which DFT may not use (40 atoms): 15 s on 4 vCPUs (AMD EPYC).", "r²SCAN single point, 61 runs: from 11 s (40 atoms, 4×4×4 k-mesh) to 2.1 min (40 atoms, 4×4×4 k-mesh, spin-polarised) on 16 vCPUs (AMD EPYC), summing to 31 min.", "r²SCAN single point (40 atoms, 16 k-points, spin-polarised, light settings): 38 s on 4 vCPUs (AMD EPYC).", "r²SCAN relaxation, 3 runs (40 atoms, 3×3×3 k-mesh): from 13 s (6 steps) to 94 s (spin-polarised, 4 steps) on 16 vCPUs (AMD EPYC), summing to 2.1 min.", "r²SCAN single point with band energies, 7 runs (40 atoms): from 12 s (3×3×3 k-mesh, bands at 19 k-points) to 4.4 min (4×4×4 k-mesh, bands at 81 k-points, spin-polarised) on 16 vCPUs (AMD EPYC), summing to 11 min.", "The learned potential PET-OMat, first guess at the structure, which DFT may not use (40 atoms): 12 s on 4 vCPUs (AMD EPYC).", "The learned potential PET-OMat, relaxations of the shaken end members, with the choice of their supercell (40 atoms): 27 s on 4 vCPUs (AMD EPYC).", "icet and the learned potential PET-OMat, search for a special quasirandom structure, and its relaxation to start DFT from (40 atoms): 37 s on 4 vCPUs (AMD EPYC).", "HSE06 single point with band energies (40 atoms, 8 k-points, bands at 2 k-points, spin-polarised): 1.8 min on 32 vCPUs (AMD EPYC).", "Together these used 13 vCPU-hours.", "Its runs, timed or not, include those on its pure end members."]}}